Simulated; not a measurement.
{"what": "The passage of one Ga atom through monolayer InSe with one Se vacancy in the upper face.", "series": ["Metals through monolayer InSe with one Se vacancy in the upper face (the metal changes)", "Ga through openings in monolayer InSe (the opening changes)", "Ga through sheets with one chalcogen vacancy in the upper face (the sheet changes)"], "method": "Plane-wave PAW DFT in our DFT code, with a smooth cutoff about 450 eV, Gaussian smearing of 0.01 eV, a dipole correction and a search for lower electronic states at each minimum and top. Structures, and every value that names no other method, are from r²SCAN+rVV10 on Γ alone, at its own lattice constant. The values of HSE06+rVV10, rev-vdW-DF2, RPBE are single points at those structures, and not their own minima or saddles. HSE06's rVV10 has our DFT code's own fitted damping. RPBE has no dispersion. Each value under energies includes the change that r²SCAN+rVV10 gave on a Γ-centred 3×3 k-mesh. The periodic cell is neutral, with one guest, and the sheet free-standing, with no substrate, metal film or field. Energies are static, with no zero-point or thermal terms, and with collinear spin and no spin–orbit coupling.", "search": "The learned potential PET-MAD-S 1.6 proposed the structures: it dropped the atom on up to ten spots of each face (or of one, where they're alike) and put it at 16 random places in the sheet, all within 2.9 Å of the defect's middle, and relaxed 6 ways through, of which 2 had their minima relaxed in DFT. The minima and tops given here were then relaxed in r²SCAN+rVV10, with every atom free and the cell fixed, the tops by a climbing elastic band. The atom was also dropped into the widest channel in r²SCAN+rVV10 itself. The path is the lowest over all those hops, which may be joined through copies by symmetry. Hops that looked far lower than the highest weren't climbed. No path was tried on which the atom stays behind in place of one of the sheet's, so a lower route may exist.", "lab_check": "The barriers are unchecked, as we found no measured one for a metal's passage through a known opening. Against related measurements, mostly on supported sheets or bulk crystals, r²SCAN+rVV10 missed two of our marks. Taking a top under the free atom's energy plus 0.3 eV as passable, it gave 4 of 5 reported outcomes (3 of them inferred with DFT's help), but not the only one that was blocked, Au at bilayer silica. For K on graphene it gave a binding 46% (0.46 eV) stronger, and a height just over 7% lower, than those on graphite, against marks of 25% and 7%. It met our marks on 6 bond lengths in graphene's holes (1.2% off on average; 4 are EXAFS fits of N-doped carbon powders) and on adatoms' sites and magnetism (5 of 6 right, but not Co's site).", "known_errors": "The search can miss a lower path or minimum. A second one, with other random starts and twice the effort, moved 5 of 58 random cases' barriers by over 0.1 eV: one down by 0.4 eV (53%), and four up by 8 to 14%. Another learned potential led DFT to a barrier over 0.1 eV lower in 2 of 27 (by 4 to 5%), and to such a deeper minimum in 1 of 28 (by 7% of its binding). Cells about twice as large moved 10 barriers by 0.05 eV on average (1.5% of their mean, but 45% of the smallest), and their binding energies by up to 7%, though the cases that depend most on the k-mesh weren't among them. In 4 cases VASP, on the same structures, differed by up to 0.02 eV in the barrier (at most 8%) and up to 0.13 eV in the binding energy (29% of that one).", "definitions": "A minimum counts if the guest has pulled none of the sheet's atoms from its place and lies within 3.7 Å of the defect's axis, or else only where no other was found. A landing is the lowest such one that an atom dropped from that side relaxed into, which can lie within the sheet, or at which the proposed paths stopped at over 3.2 Å from the middle on that side, if the way from there has the same top. A barrier is the path's top over that landing, so it leaves out the energy to get away again afterwards. The binding energy is the free atom's and the empty sheet's, less that of the deepest minimum that counts, which needn't lie on the path. A height is over the sheet's middle plane, as that lies about the atom. The solid metal is α-Ga. An atom is out of its place if it has lost over half of its bonds or, except at a landing, if the guest has taken its site. Such exchanges weren't searched for, and can lie much deeper.", "empty_sheet": {"cell": "In32Se31", "unstrained_lattice_constant_A": 4.007, "faces_are_alike": false, "widest_straight_channel_radius_to_the_nuclei_A": 2.16, "cell_moment_muB": {"r²SCAN+rVV10": 0.0, "HSE06+rVV10": 0.0, "rev-vdW-DF2": 0.0, "RPBE": 0.0}, "highest_filled_and_lowest_empty_level_from_the_upper_vacuum_eV": {"r²SCAN+rVV10": [-5.92, -4.2], "HSE06+rVV10": [-6.11, -4.07]}, "about": "This is the lowest form that was found from starts near the plain cut. One whose atoms have hopped to other sites could be lower.", "largest_move_as_the_opening_relaxed_A": 0.35}, "free_atom_moment_muB": {"r²SCAN+rVV10": 1.0, "HSE06+rVV10": 1.0, "rev-vdW-DF2": 1.0, "RPBE": 1.0}, "outcome": "A trap lies on the path, out of which the atom has to climb about 1.8 eV in r²SCAN+rVV10, more than the barrier from above.", "energies": {"barrier_from_above_eV": {"r²SCAN+rVV10": 1.58, "HSE06+rVV10": 1.6, "rev-vdW-DF2": 1.47, "RPBE": 1.55}, "barrier_from_below_eV": {"r²SCAN+rVV10": 1.59, "HSE06+rVV10": 1.61, "rev-vdW-DF2": 1.58, "RPBE": 1.67}, "binding_energy_eV": {"r²SCAN+rVV10": 2.23, "HSE06+rVV10": 2.27, "rev-vdW-DF2": 1.7, "RPBE": 1.05}, "top_over_the_free_atom_eV": {"r²SCAN+rVV10": -0.32, "HSE06+rVV10": -0.33, "rev-vdW-DF2": -0.36, "RPBE": 0.19}, "top_over_the_deepest_minimum_eV": {"r²SCAN+rVV10": 1.91, "HSE06+rVV10": 1.94, "rev-vdW-DF2": 1.34, "RPBE": 1.24}, "deepest_minimum_over_the_solid_metal_eV": {"r²SCAN+rVV10": 0.8}, "top_over_the_solid_metal_eV": {"r²SCAN+rVV10": 2.71}, "deepest_minimum_over_an_adatom_on_the_perfect_sheet_eV": {"r²SCAN+rVV10": -1.2, "HSE06+rVV10": -1.2, "rev-vdW-DF2": -0.35, "RPBE": -0.27}, "top_over_an_adatom_on_the_perfect_sheet_eV": {"r²SCAN+rVV10": 0.71, "HSE06+rVV10": 0.74, "rev-vdW-DF2": 1.0, "RPBE": 0.97}}, "landing_from_above": {"nearest_neighbours_A": {"Se": [2.77, 2.81], "In": [3.18]}, "guest_hirshfeld_moment_muB": 0.07, "guest_bader_charge_e": 0.46, "largest_move_of_a_sheet_atom_A": 0.38, "cell_moment_muB": {"r²SCAN+rVV10": 1.0, "HSE06+rVV10": 1.0, "rev-vdW-DF2": 1.0, "RPBE": 1.0}, "highest_filled_and_lowest_empty_level_from_the_upper_vacuum_eV": {"r²SCAN+rVV10": [-4.81, -4.34], "HSE06+rVV10": [-4.9, -4.23]}}, "landing_from_below": {"nearest_neighbours_A": {"Se": [2.8, 2.9, 2.92]}, "guest_hirshfeld_moment_muB": 0.01, "guest_bader_charge_e": 0.59, "largest_move_of_a_sheet_atom_A": 0.4, "cell_moment_muB": {"r²SCAN+rVV10": 1.0, "HSE06+rVV10": 1.0, "rev-vdW-DF2": 1.0, "RPBE": 1.0}, "highest_filled_and_lowest_empty_level_from_the_upper_vacuum_eV": {"r²SCAN+rVV10": [-4.98, -4.52], "HSE06+rVV10": [-5.09, -4.43]}}, "top_of_the_path": {"nearest_neighbours_A": {"Se": [2.3], "In": [2.65]}, "guest_hirshfeld_moment_muB": 0.09, "guest_bader_charge_e": 0.49, "sheet_bonds_opened": ["In–Se from 2.65 to 4.52 Å"], "largest_move_of_a_sheet_atom_A": 1.4, "cell_moment_muB": {"r²SCAN+rVV10": 1.0, "HSE06+rVV10": 1.0, "rev-vdW-DF2": 1.0, "RPBE": 1.0}, "highest_filled_and_lowest_empty_level_from_the_upper_vacuum_eV": {"r²SCAN+rVV10": [-5.03, -4.65], "HSE06+rVV10": [-5.12, -4.55]}, "energy_of_bending_the_sheet_alone_eV": 2.63}, "lower_minimum_with_an_atom_of_the_sheet_out_of_its_place": {"under_the_deepest_that_counts_eV": 0.07, "from_the_axis_A": 2.32, "nearest_neighbours_A": {"Se": [2.46, 2.47, 2.48], "In": [2.67]}, "sheet_bonds_opened": ["In–Se from 2.65 to 4.32 Å", "In–In from 2.83 to 3.43 Å", "In–Se from 2.68 to 4.28 Å", "In–Se from 2.65 to 4.36 Å", "In–Se from 2.65 to 4.49 Å"], "sheet_bonds_made": ["In–Se from 4.64 to 2.73 Å", "In–Se from 4.64 to 2.71 Å"]}, "structures": {"about": "Cartesian positions in Å, from r²SCAN+rVV10, of the guest and of 24 of the sheet's atoms about its way.", "cell": [[16.03, 0.0, 0.0], [-8.015, 13.882, 0.0], [0.0, 0.0, 19.0]], "empty": ["In -1.70 0.98 1.35", "In -1.94 1.12 -1.46", "Se 0.00 0.00 -2.88", "Se -1.94 3.34 2.62", "Se -2.00 3.47 -2.66", "In 0.00 -1.97 1.35", "In 0.00 -2.24 -1.46", "Se 1.92 -3.35 2.62", "Se 2.01 -3.47 -2.66", "In 1.70 0.98 1.35", "In 1.94 1.12 -1.46", "Se 3.86 0.01 2.62", "Se 4.01 0.00 -2.66", "In 0.00 4.62 1.38", "Se 1.94 3.34 2.62", "Se 2.00 3.47 -2.66", "In 4.00 -2.31 1.38", "In 4.02 -2.32 -1.40", "Se -3.86 0.01 2.62", "Se -4.01 0.00 -2.66", "In -4.00 -2.31 1.38", "In -4.02 -2.32 -1.40", "Se -1.92 -3.35 2.62", "Se -2.01 -3.47 -2.66"], "landing_from_above": ["Ga -1.71 -1.08 3.99", "In -1.33 0.92 1.37", "In -1.89 1.09 -1.38", "Se 0.05 -0.02 -2.81", "Se -1.90 3.31 2.64", "Se -1.98 3.44 -2.62", "In -0.16 -2.03 1.38", "In 0.00 -2.29 -1.44", "Se 1.84 -3.34 2.61", "Se 2.01 -3.50 -2.68", "In 1.73 1.25 1.33", "In 2.02 1.17 -1.48", "Se 3.80 0.07 2.60", "Se 4.06 -0.01 -2.73", "In 0.01 4.66 1.44", "Se 2.02 3.51 2.70", "Se 2.00 3.52 -2.72", "In 3.91 -2.26 1.37", "In 3.99 -2.30 -1.42", "Se -3.79 0.01 2.53", "Se -3.97 0.00 -2.64", "In -4.07 -2.34 1.34", "In -4.01 -2.34 -1.44", "Se -2.07 -3.52 2.65", "Se -2.01 -3.48 -2.71"], "landing_from_below": ["Ga 0.01 -2.31 -4.46", "In -1.43 0.89 1.47", "In -1.95 1.09 -1.31", "Se 0.05 -0.13 -2.71", "Se -1.92 3.34 2.62", "Se -1.97 3.41 -2.63", "In -0.21 -1.97 1.69", "In 0.01 -2.34 -1.12", "Se 1.90 -3.37 2.66", "Se 1.96 -3.47 -2.65", "In 1.65 1.23 1.37", "In 2.06 1.17 -1.44", "Se 3.80 0.08 2.56", "Se 4.05 0.00 -2.76", "In 0.00 4.66 1.41", "Se 2.01 3.53 2.68", "Se 2.00 3.49 -2.74", "In 3.90 -2.25 1.36", "In 4.02 -2.27 -1.43", "Se -3.81 0.02 2.61", "Se -3.97 -0.01 -2.65", "In -4.01 -2.32 1.44", "In -4.03 -2.31 -1.36", "Se -2.09 -3.54 2.77", "Se -1.97 -3.45 -2.64"], "top_of_the_path": ["Ga 0.00 -1.09 -3.41", "In -1.42 0.87 1.29", "In -1.87 1.24 -1.51", "Se 0.03 1.21 -3.58", "Se -1.90 3.29 2.53", "Se -2.05 3.64 -2.60", "In -0.20 -2.04 1.53", "In 0.00 -2.70 -1.30", "Se 1.87 -3.40 2.63", "Se 2.07 -3.70 -2.68", "In 1.62 1.18 1.24", "In 1.97 1.35 -1.61", "Se 3.74 0.06 2.48", "Se 3.95 -0.04 -2.74", "In 0.00 4.69 1.40", "Se 1.97 3.45 2.63", "Se 2.08 3.74 -2.72", "In 3.90 -2.31 1.36", "In 3.96 -2.35 -1.42", "Se -3.73 0.01 2.51", "Se -3.90 -0.06 -2.67", "In -3.99 -2.37 1.43", "In -3.97 -2.37 -1.35", "Se -2.06 -3.54 2.78", "Se -2.09 -3.69 -2.66"]}, "run_times": ["relaxation with r²SCAN+rVV10 in our DFT code (4 atoms): 9 s on 8 vCPUs (AMD EPYC).", "starting structures, relaxed by the learned potential PET-MAD-S 1.6 (63 atoms): 28 s on 4 vCPUs (AMD EPYC).", "r²SCAN+rVV10 relaxations in our DFT code, with searches for lower electronic states, 32 runs (63 to 64 atoms): 47 to 824 s each on 16 vCPUs (AMD EPYC, AMD EPYC 9755, Intel Xeon).", "a search for resting places and paths, by the learned potential PET-MAD-S 1.6 (64 atoms): 1,412 s on 8 vCPUs (AMD EPYC).", "r²SCAN+rVV10 climbing elastic band in our DFT code, with a search for lower electronic states at its top, 8 runs (64 atoms): 410 to 5,081 s each on 16 vCPUs (AMD EPYC, Intel Xeon).", "single points in our DFT code, with searches for lower electronic states, by r²SCAN+rVV10, rev-vdW-DF2, RPBE, 6 runs (1 to 64 atoms): 383 to 1,229 s each on 16 vCPUs (AMD EPYC, AMD EPYC 9755, Intel Xeon).", "HSE06+rVV10 single point in our DFT code, started from r²SCAN+rVV10's, with searches for lower electronic states, 4 runs (64 atoms): 30 to 51 s each on one H100.", "single points in our DFT code, with searches for lower electronic states, by r²SCAN+rVV10 (63 atoms): 134 s on 16 vCPUs (Intel Xeon).", "HSE06+rVV10 single point in our DFT code, started from r²SCAN+rVV10's, with searches for lower electronic states, 2 runs (1 to 63 atoms): 25 to 32 s each on one H200.", "r²SCAN+rVV10 relaxation of the solid metal in our DFT code (4 atoms): 25 s on 8 vCPUs (AMD EPYC)."]}